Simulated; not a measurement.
{"formula": "BaRhZn2Ge", "space_group": "P4/mmm", "property": "relaxed structure and formation energy", "method": {"name": "r²SCAN", "program": "dft", "known_error": "On alloys and other crystals with few anions or none in our tests, it missed measured formation enthalpies by 0.05 eV per atom and volumes by 1.5% on average. Its competing phases and elements may have used any of our builds. Put on one zero, their energies agreed within 0.13 meV per atom in nine of ten, but about one magnetic run in fifty ended in another state."}, "notes": ["A learned potential took the relaxation's first steps, and DFT finished it. No distortion of lower symmetry was looked for, except any that an order of spins or orbitals brings, so the crystal may be unstable against one.", "The hull is built from a list of measured and predicted phases of these elements, in the same method. Most of those were relaxed by a learned potential and then loosely by DFT, which in a few left the potential's cell as it was.", "In our tests the cohesive energies of 22 transition metals missed by 0.4 eV per atom on average, and a compound carries its elements' errors in proportion.", "The states at the Fermi level are averaged over about 0.1 eV.", "The formation energy is relative to bcc Ba, fcc Rh, hcp Zn and diamond Ge.", "Our list of phases has no other structure of this formula, so none was compared."], "structure": {"cell": {"a": 4.879, "c": 4.736}, "sites": [["Ba", "1a", 0, 0, 0], ["Rh", "1d", 0.5, 0.5, 0.5], ["Zn", "2e", 0, 0.5, 0.5], ["Ge", "1c", 0.5, 0.5, 0]], "relaxed_in": "r²SCAN", "before_relaxation": {"source": "a calculated one from the Alexandria database", "space_group": "P4/mmm", "cell": {"a": 4.932, "c": 4.775}, "sites": [["Ba", "1a", 0, 0, 0], ["Rh", "1d", 0.5, 0.5, 0.5], ["Zn", "2e", 0, 0.5, 0.5], ["Ge", "1c", 0.5, 0.5, 0]]}}, "values": {"formation_energy_eV_per_atom": -0.437, "energy_above_hull_meV_per_atom": 130, "cohesive_energy_eV_per_atom": 3.3, "band_gap_eV": 0.0, "states_at_fermi_level_per_eV_per_atom": 0.6, "unenhanced_sommerfeld_coefficient_mJ_per_K2_per_mol_of_atoms": 1.41, "density_g_per_cm3": 6.53, "volume_Å3_per_atom": 22.55, "magnetic_order": "none", "list_of_orders": [{"order": "parallel spins", "energy_meV_per_magnetic_atom": -2.8}, {"order": "no moments", "energy_meV_per_magnetic_atom": 0}], "dimensions_of_bonding": 3, "is_polar": false, "nearest_neighbours_Å": {"Rh–Ge": 2.37, "Rh–Zn": 2.44, "Ba–Zn": 3.4}, "neighbours": {"Ba": "8 Zn at 3.40 Å and 4 Ge at 3.45 Å [cuboctahedron]", "Rh": "2 Ge at 2.37 Å and 4 Zn at 2.44 Å", "Zn": "2 Rh at 2.44 Å (180° apart), 4 Ba at 3.40 Å and 4 Ge at 3.40 Å", "Ge": "2 Rh at 2.37 Å (180° apart), 8 Zn at 3.40 Å and 4 Ba at 3.45 Å"}, "shortest_distances_of_other_pairs_Å": {"Zn–Zn": 3.45}, "lowest_mixture_of_other_formulas": [{"formula": "Rh2Zn5", "space_group": "Pbam", "share_of_atoms": 0.4, "formation_energy_eV_per_atom": -0.411, "structure_is_by_analogy": true}, {"formula": "BaZnGe", "space_group": "P6_3/mmc", "share_of_atoms": 0.343, "formation_energy_eV_per_atom": -0.596, "structure_is_from": "the Materials Project"}, {"formula": "BaRhGe", "space_group": "P4/nmm", "share_of_atoms": 0.257, "formation_energy_eV_per_atom": -0.769, "structure_is_from": "OQMD"}], "energy_above_that_mixture_meV_per_atom": 130}, "notes_on_the_results": {"notes": ["This is the lowest state found from seven collinear starts. The list's distances and energies, per Rh, are from rougher runs with fewer k-points, on the structure relaxed from parallel spins. With the two compared states relaxed and with the full k-points, the lowest of them loses its moments."]}, "run_times": {"relaxation_and_ground_state": ["The learned potential PET-MAD, first guess at the structure, which DFT may not use (5 atoms): 12 s on 4 vCPUs (AMD EPYC).", "r²SCAN single point, 12 runs: from 8 s (5 atoms, 288 k-points, light settings) to 31 s (5 atoms, 768 k-points, spin-polarised) on 4 vCPUs (Intel Xeon), summing to 3.1 min.", "r²SCAN relaxation (5 atoms, 320 k-points, 4 steps): 12 s on 4 vCPUs (Intel Xeon).", "r²SCAN single point with band energies (5 atoms, 384 k-points, bands at 193 k-points): 13 s on 4 vCPUs (Intel Xeon).", "Together these used 15 vCPU-minutes."]}}